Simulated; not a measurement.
{"title": "Nb dissolved in TiAl₃", "series": ["Guests in TiAl₃, on the Al site", "Guests in TiAl₃, on the Ti site", "Nb in intermetallic compounds, on a host atom's site"], "method": "Plane-wave PAW DFT in our DFT code, in a neutral periodic cell of the ideal crystal, of fixed size, at 0 K, with no zero-point energy or spin–orbit coupling. The learned potential PET-MAD-S 1.6 proposed starting structures, and gives none of the values. r²SCAN relaxed them with quicker settings: a 2×2×2 k-mesh, a smearing of 0.2 eV, coarser grids, larger cores for a host's late metals, and plane waves that fade out around 390 eV. r²SCAN's energies are single points at those structures, on a 6×6×5 mesh (interpolated from a coarser one) with that cutoff at 390 eV and a search for lower electronic and magnetic states, and are extrapolated from a smearing of 0.1 eV to none. PBEsol, RPBE and optB86b-vdW gave single points on the coarse mesh, with spin only where r²SCAN has moments and with those structures stretched to each one's own lattice, and take r²SCAN's correction for the mesh.", "definitions": "A solution energy is that of putting one guest atom in the crystal, and is positive where that costs energy. The guest comes from body-centred cubic Nb. A removed host atom goes to a reservoir at either of two limits. Each is where the host meets that pure element (hexagonal close-packed Ti; face-centred cubic Al) or, if that comes first, where the other element's vacancies cost nothing. Each method has its own limits, which are named as in r²SCAN. These are outer bounds, which ignore antisites, the host's other compounds and any that the guest would form. A relaxation volume is by how much the defect would swell the crystal at a fixed shape (which the bulk modulus also assumes), from the cell's pressure. The strain energy is roughly what that swelling would take off the solution energy, and hasn't been taken off. A route's highest saddle includes the making of any vacancy, and so is its activation energy in equilibrium, along its easiest direction. Routes and sites that aren't listed aren't compared, and may be lower.", "known_errors": "These solution energies haven't been checked against measurements. In compounds, activation energies were on average 51% off the measured ones, and 9 of 10 were too high. That misses our mark for the values. In tests, a final mesh 1.6 times as dense moved 9 solution energies by 0.03 eV on average (0.9% of their size, and 0.06 eV at most). Cells of twice the size moved 15 solution energies by 0.05 eV on average (1.4% of their size, and 0.19 eV at most). VASP in our DFT code's place moved 9 solution energies by 0.01 eV on average (0.3% of their size, and 0.03 eV at most).", "doubts": ["Some of these results are doubtful; see the notes after them."], "host": {"name": "TiAl₃", "structure": "TiAl₃ type", "space_group": "I4/mmm (139)", "r²SCAN lattice constants, Å": [3.825, 3.825, 8.56], "r²SCAN bulk modulus, GPa": 115, "supercell": "108 sites, at least 11.48 Å from their images", "formation energy, eV per atom": {"r²SCAN": -0.44, "PBEsol": -0.4, "RPBE": -0.39, "optB86b-vdW": -0.4}, "r²SCAN mean Bader charges, e": {"Ti": 0.9, "Al": -0.3}, "r²SCAN chemical potentials, in eV from the pure elements'": {"Ti-rich": {"Ti": 0.0, "Al": -0.58}, "Al-rich": {"Ti": -1.74, "Al": 0.0}}}, "sites": {"on the Ti site": {"solution energy, eV": {"against pure Ti": {"r²SCAN": -0.18, "PBEsol": -0.09, "RPBE": -0.13, "optB86b-vdW": -0.08}, "Ti-rich": {"r²SCAN": -0.18, "PBEsol": -0.09, "RPBE": -0.13, "optB86b-vdW": -0.08}, "Al-rich": {"r²SCAN": -1.92, "PBEsol": -1.71, "RPBE": -1.68, "optB86b-vdW": -1.69}}, "agreement": "r²SCAN, PBEsol, RPBE and optB86b-vdW put its value against pure Ti from -0.18 to -0.08 eV, a spread of 56% of r²SCAN's value.", "in r²SCAN": {"guest's nearest atoms' distances, Å": {"Al": [2.72, 2.72, 2.72, 2.72, 2.88, 2.88, 2.88, 2.88, 2.88, 2.88, 2.88, 2.88]}, "guest's Bader charge, e": -0.41, "guest's Bader volume, Å³": 20.3, "guest's moment, μB": 0.0, "relaxation volume, Å³": 0.5, "those distances in the perfect crystal, Å": {"Al": [2.71, 2.71, 2.71, 2.71, 2.87, 2.87, 2.87, 2.87, 2.87, 2.87, 2.87, 2.87]}, "guest's distance from the site, Å": 0.0, "largest move of a host atom, Å": 0.01, "strain energy of the fixed cell, eV": 0.0, "atoms around the guest (x y z from it, Å)": "Al -1.92 -1.92 0.00; Al 1.92 -1.92 0.00; Al 1.92 1.92 0.00; Al -1.92 1.92 0.00; Al 0.00 -1.91 2.15; Al 1.91 0.00 2.15; Al 0.00 1.91 2.15; Al -1.91 0.00 2.15; Al 0.00 -1.91 -2.15; Al -1.91 0.00 -2.15; Al 1.91 0.00 -2.15; Al 0.00 1.91 -2.15"}}, "on the Al site": {"solution energy, eV": {"against pure Al": {"r²SCAN": 0.52, "PBEsol": 0.62, "RPBE": 0.55, "optB86b-vdW": 0.6}, "Ti-rich": {"r²SCAN": -0.06, "PBEsol": 0.08, "RPBE": 0.03, "optB86b-vdW": 0.06}, "Al-rich": {"r²SCAN": 0.52, "PBEsol": 0.62, "RPBE": 0.55, "optB86b-vdW": 0.6}}, "agreement": "r²SCAN, PBEsol, RPBE and optB86b-vdW put its value against pure Al from 0.52 to 0.62 eV, a spread of 19% of r²SCAN's value.", "in r²SCAN": {"guest's nearest atoms' distances, Å": {"Ti": [2.77, 2.78, 2.78, 2.78], "Al": [2.87, 2.87, 2.87, 2.87, 2.87, 2.87, 2.87, 2.87]}, "guest's Bader charge, e": -0.25, "guest's Bader volume, Å³": 19.8, "guest's moment, μB": 0.0, "relaxation volume, Å³": 3.6, "those distances in the perfect crystal, Å": {"Ti": [2.71, 2.71, 2.71, 2.71], "Al": [2.87, 2.87, 2.87, 2.87, 2.87, 2.87, 2.87, 2.87]}, "guest's distance from the site, Å": 0.0, "largest move of a host atom, Å": 0.07, "strain energy of the fixed cell, eV": 0.0, "atoms around the guest (x y z from it, Å)": "Ti -1.96 -1.96 0.00; Ti 1.96 1.96 0.00; Ti 1.96 -1.96 0.00; Ti -1.96 1.96 0.00; Al 0.00 -1.94 -2.12; Al 1.94 0.00 -2.12; Al 0.00 1.94 -2.12; Al -1.94 0.00 -2.12; Al 0.00 -1.94 2.12; Al 1.94 0.00 2.12; Al 0.00 1.94 2.12; Al -1.94 0.00 2.12", "each Wyckoff site's energy over the lowest, with the quicker settings, eV": [["2b", 0.0], ["4d", 0.81]]}}}, "compared": {"Ti-rich": {"lowest of these sites": {"r²SCAN": "Ti site", "PBEsol": "Ti site", "RPBE": "Ti site", "optB86b-vdW": "Ti site"}, "each route's highest saddle over the guest on its lowest site, eV": {"by Al vacancies": {"r²SCAN": 3.19, "PBEsol": 3.17, "RPBE": 2.89, "optB86b-vdW": 3.0}}}, "Al-rich": {"lowest of these sites": {"r²SCAN": "Ti site", "PBEsol": "Ti site", "RPBE": "Ti site", "optB86b-vdW": "Ti site"}, "each route's highest saddle over the guest on its lowest site, eV": {"by Al vacancies": {"r²SCAN": 6.1, "PBEsol": 5.87, "RPBE": 5.48, "optB86b-vdW": 5.68}}}}, "notes_on_the_results": {"doubts": ["The route by Al vacancies has doubts, which its own record lists."]}, "run_times": ["r²SCAN relaxation of the perfect supercell, in our DFT code (108 atoms): 36 s on 16 vCPUs (AMD EPYC).", "r²SCAN single points at the full cutoff, on the fine mesh with a search for lower electronic states, and on the coarse mesh, in our DFT code, 3 runs (108 atoms): 503 to 962 s each on 16 vCPUs (AMD EPYC, Intel Xeon, Intel Xeon 6975P-C).", "single points in PBEsol, RPBE, optB86b-vdW, in our DFT code, 3 runs (108 atoms): 72 to 97 s each on 8 vCPUs (AMD EPYC, Intel Xeon).", "relaxations of a reference crystal or molecule in each functional, in our DFT code, 8 runs (1 to 4 atoms): 5 to 43 s each on 8 vCPUs (AMD EPYC, Intel Xeon).", "a search for single sites' forms with the learned potential PET-MAD-S 1.6, which only proposes structures, 2 runs (108 atoms): 56 to 119 s each on 4 vCPUs (Intel Xeon).", "r²SCAN relaxations of one site, in our DFT code, 2 runs (108 atoms): 161 to 318 s each on 8 vCPUs (Intel Xeon)."]}